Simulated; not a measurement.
{"formula": "AlSbO3", "space_group": "P2_12_12_1", "property": "Mössbauer parameters", "of": {"nucleus": "121Sb"}, "method": {"name": "r²SCAN+rVV10", "program": "dft", "known_error": "In our tests its isomer shifts missed 16 measured ones by 0.5 mm/s on average, and its quadrupole couplings missed 83 measured ones of various elements, three of them Sb's, by 10% in the median."}, "notes": ["The parameters are for atoms at rest. Velocities are for the γ ray of 37.13 keV. The coupling is eQVzz, for the ground level's tabulated quadrupole moment Q of −543 mb (Stone, IAEA, INDC(NDS)-0833, 2021).", "The isomer shift is against InSb, from the density at the nucleus by a straight line that is fitted to the measured shifts of 16 sites. In our tests that line put InSb itself at +0.47 mm/s, and not at zero. How well it ranks similar crystals hasn't been tested.", "Spin–orbit coupling is left out, which can move the gradients at and beside Sb. In our tests it moved some heavy elements' by next to nothing, and Bi's in Bi₂Se₃ by over half.", "The remaining notes are on the crystal's structure and ground state.", "The gap in r²SCAN+rVV10 is typically 20 to 30% too narrow, by our tests."], "caution": "The crystal's structure or ground state is in some doubt; see the notes after the results.", "structure": {"cell": {"a": 5.025, "b": 5.39, "c": 11.162}, "sites": [["Al", "4a", 0.2439, 0.0819, 0.4885], ["Sb", "4a", 0.2455, 0.4346, 0.191], ["O", "4a", 0.0943, 0.6511, 0.0495], ["O", "4a", 0.1058, 0.9606, 0.8482], ["O", "4a", 0.234, 0.1518, 0.0906]], "relaxed_in": "r²SCAN+rVV10", "starting_structure": "a calculated one from the Materials Project"}, "values": {"sites": {"Sb": {"isomer_shift_mm_per_s": -3.16, "quadrupole_coupling_mm_per_s": 19.03, "Vzz_1e21_V_per_m2": -43.4, "asymmetry": 0.56, "Vzz_axis": "at 47° to its shortest bond (to O)"}}}, "ground_state": {"method": "r²SCAN+rVV10", "program": "dft", "energy_above_hull_meV_per_atom": 117, "magnetic_order": "none"}, "notes_on_the_results": {"notes": ["By Löwdin's projections, Sb's valence shell holds 1.63 s and 1.85 p electrons, of which the p orbital along the axis of Vzz holds 0.86 electrons, and the two across it 0.50 each on average. These counts move charge from anions to cations, so they compare only between sites with like neighbours, and to about 0.03 electron. In our tests such counts followed large changes of a gradient, but not always those of about 10%. In a few test crystals an s electron was worth about −19 mm/s of shift, and a p electron +1.", "The remaining notes are on the crystal's structure and ground state.", "The crystal's relaxation began in space group P2_1 with 20 atoms in the primitive cell, and ended within 0.03 Å of the higher symmetry of space group P2_12_12_1.", "Another structure of this formula, one from Alexandria in space group R-3, lies 116 meV per atom below the crystal."]}, "run_times": {"this_property": ["r²SCAN+rVV10 single point with electric field gradients (20 atoms, 128 k-points): 15 s on 16 vCPUs (AMD EPYC).", "r²SCAN+rVV10 single point (20 atoms, 128 k-points): 22 s on 16 vCPUs (AMD EPYC).", "Together these used 9.9 vCPU-minutes."]}}